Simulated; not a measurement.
{"formula": "Na2S", "space_group": "Fm-3m", "property": "point defect", "of": {"defect": "Ce on Na's site"}, "method": {"name": "HSE06 supercell at one k-point, with the atoms held where r²SCAN left them after a search in PBEsol, and corrected for its size", "program": "VASP 6.6.1, with our DFT code for the band gap and the permittivities, and pydefect 0.10.1 for the correction", "known_error": "Levels of a 4f shell weren't checked against measurement, but in r²SCAN Eu's lay 1.1 and 2.9 eV nearer the valence band, in two crystals, than an empirical model of spectra puts them."}, "notes": ["Charges from +3 to +1 were calculated, in a supercell of 48 atoms whose images lie 11.3 Å apart. There, at one mean-value k-point, away from Γ, VASP relaxed eleven defect structures with PBEsol, and then, with r²SCAN, the best at each charge that the defect held. A relaxation stops, often at its first step in the second functional, once it is predicted to gain under 4 meV more in the first or 8 meV in the second, and that gain is counted. One that runs out of steps may have up to 50 meV left. The size correction (after Kumagai and Oba) uses a static permittivity of 6.2.", "Where Ce has a partly filled d or f shell, its levels are less sure, since its structures and spins come from semilocal functionals, and a hybrid too can misplace such a shell. Spin–orbit coupling is left out, though it is strong in the f shell of Ce.", "Each charge's spin was chosen at a k-point that splits degenerate levels, and in PBEsol unless another came close there, so a higher one may be the true one. Only the nearest neighbours are listed, so longer bonds may be left out.", "The remaining notes are on the crystal's structure and ground state.", "The gap in r²SCAN is typically 20 to 30% too narrow, by our tests."], "caution": "Some of these results are doubtful; see the notes after them.", "structure": {"cell": {"a": 6.509}, "sites": [["Na", "8c", 0.25, 0.25, 0.25], ["S", "4a", 0, 0, 0]], "relaxed_in": "r²SCAN", "starting_structure": "a measured one from the Crystallography Open Database"}, "values": {"host_band_gap_eV": 3.53, "stable_charges": [2, 1, 0], "further_charges_may_be_stable": true, "transition_levels": [{"charges": "+2/+1", "above_valence_band_eV": 2.86, "below_conduction_band_eV": 0.67}, {"charges": "+1/0", "above_valence_band_eV": null, "below_conduction_band_eV": null}]}, "ground_state": {"method": "r²SCAN", "program": "our DFT code", "energy_above_hull_meV_per_atom": 0, "magnetic_order": "none"}, "notes_on_the_results": {"notes": ["VASP then ran HSE06 on three of the defect's structures and on the perfect cell, with the atoms held. Those are the states that were stable in r²SCAN or might become so, with any other spin that lay lowest in PBEsol but that neither of the two could hold, and the hybrid hasn't tested any other charge. The valence-band top is the perfect cell's highest level, moved by r²SCAN's step from its k-point to the true top, and the gap of 3.5 eV is HSE06's by our DFT code.", "As the Fermi level rises through the gap, the defect's charge goes from +2 to +1, then 0. (+2/+1) lies 2.86 eV above the valence-band top and 0.67 eV below the conduction-band bottom. (+1/0) isn't settled: at a charge of 0, a further electron may well be held like the one before it, but this method can't show by how much. It isn't known whether the defect can turn negative.", "Counting from the valence-band top, the study from r²SCAN's energies, in the same gap, has (+2/+1) at 2.50 eV; (+1/0) not settled.", "At a charge of +2, with one unpaired electron and 97% of the atoms' spin on one Ce, it has 4 S at 2.71 Å, where Na had 4 S at 2.82 Å and 6 Na at 3.25 Å (of which 6 Na are now 3.48 Å away). At a charge of +1, with two unpaired electrons and 86% of the atoms' spin on one Ce, it has 4 S at 2.77 Å and 3 Na at 3.43 Å, where Na had 4 S at 2.82 Å and 6 Na at 3.25 Å (of which 3 Na are now 3.46 Å away).", "At a charge of +1 a carrier has a wide orbital, which in so small a cell gains up to 0.12 eV too much by exchange with itself, so it may be bound that much less.", "HSE06 often makes so wide a gap too narrow, by a few tenths of an eV or, in the widest, by over 2 eV, so levels may lie further from one edge or both than is given, and one just inside the true gap may be missed.", "The remaining notes are on the crystal's structure and ground state.", "Learned potentials relaxed some other structures of this formula and put them higher, and DFT didn't calculate them, so one may still be lower."]}, "run_times": {"this_property": ["Our DFT code, r²SCAN single point (3 atoms, 5×5×5 k-mesh): 5 s on 4 vCPUs (AMD EPYC).", "Our DFT code, HSE06 single point with band energies (3 atoms, 4×4×4 k-mesh, bands at 1 k-point): 8 s on 16 vCPUs (AMD EPYC).", "Our DFT code, r²SCAN single point with band energies (3 atoms, 7×7×7 k-mesh, bands at 4 k-points): 5 s on 4 vCPUs (AMD EPYC).", "Our DFT code, r²SCAN DFPT Γ-point phonons, permittivity and Born charges with their ground state (3 atoms, 5×5×5 k-mesh, further k-points of its own for the field's response): 16 s on 4 vCPUs (Intel Xeon).", "pydefect, finite-size charge corrections, 17 runs: 2 to 4 s each on 4 vCPUs, summing to 46 s.", "Its runs, timed or not, include those on the perfect crystal, and the semilocal search for the defect's structures."]}}